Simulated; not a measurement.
{"formula": "SrCaAg2Cl6", "space_group": "R3", "property": "orbital make-up of the electronic states", "method": {"name": "r²SCAN+rVV10, with Löwdin's projections of the states", "program": "our DFT code", "known_error": "In our tests on 61 crystals, our DFT code and VASP agreed within 0.05 eV on a centre and 1 point on a share nine times in ten, but another choice of orbitals often changes a share by 10 to 60% of itself, and typically moves a centre by 0.1 eV, or by 0.3 for an early metal's d and 0.7 for a metal's p."}, "notes": ["Our DFT code projects the states on free atoms' orbitals, made orthogonal by Löwdin's method, and our own script averages over energy, so counts and shares are approximate.", "A shell's centre is the mean energy of the middle 80% of its filled states, over all its element's atoms, and its marks are the means around their 10% and 90% points. Its count includes its share of the bonds, so a formally empty shell has one too.", "Energies are from the valence-band top, and states are counted down to −12 eV, or −17 for Cl 3p. A shell may have gaps between its marks, so its centre is a mean and needn't be a level. Weight in a distant band can pull a mark far out, and the centre too.", "The shares of the highest filled and the lowest empty state are means over any states that are degenerate with them. Those within 0.3 eV can differ, since a flatter band nearby can outweigh that state.", "The empty d shells of Sr and Ca are projected on for the shares, and not for the counts.", "The d shells of Sr and Ca are wide enough to take in part of the neighbours' states, so their weight in the filled states can be too high.", "The remaining notes are on the crystal's structure and ground state.", "r²SCAN+rVV10 puts Cu's and Ag's filled d levels too high, so such a compound's gap is typically 1 to 2 eV too narrow, and can close."], "caution": "Some of these results are doubtful; see the notes after them.", "values": {"filled_shells": {"Ag 4d": {"electrons_per_atom": 9.9, "centre_eV": -1.85, "lower_mark_eV": -3.6, "upper_mark_eV": -0.5}, "Cl 3p": {"electrons_per_atom": 5.7, "centre_eV": -2.87, "lower_mark_eV": -4.0, "upper_mark_eV": -1.2}}, "shares_within_0.3_eV_of_the_valence_band_top_percent": {"Ag 4d": 53, "Cl 3p": 45, "the rest": 1}, "shares_within_0.3_eV_of_the_conduction_band_bottom_percent": {"Cl 3p": 5, "the rest": 94}, "shares_of_the_highest_filled_state_percent": {"Ag 4d": 52, "Cl 3p": 47, "the rest": 1}, "shares_of_the_lowest_empty_state_percent": {"Cl 3p": 3, "the rest": 97}}, "structure": {"cell": {"a": 6.932, "c": 18.966}, "sites": [["Ag", "3a", 0, 0, 0], ["Ag", "3a", 0, 0, 0.4943], ["Sr", "3a", 0, 0, 0.1947], ["Ca", "3a", 0, 0, 0.6906], ["Cl", "9b", 0.0213, 0.3125, 0.5971], ["Cl", "9b", 0.0146, 0.6657, 0.7611]], "relaxed_in": "r²SCAN+rVV10", "starting_structure": "a calculated one from the Alexandria database"}, "ground_state": {"method": "r²SCAN+rVV10", "program": "our DFT code", "energy_above_hull_meV_per_atom": 46, "magnetic_order": "none"}, "notes_on_the_results": {"notes": ["The rest of the states lies in shells that aren't named, such as most elements' outer s, or in no orbital, as between the atoms. At the conduction-band bottom it is so large that the named shells are a poor description. Most metals' empty p shells aren't projected on, so their neighbours' counts and shares take in part of that weight."]}, "run_times": {"this_property": ["Our DFT code, r²SCAN+rVV10 single point with density of states, 2 runs (10 atoms, 5×5×5 k-mesh, 10×10×10 k-mesh for the density of states): 64 to 71 s each on 16 vCPUs (Intel Xeon).", "Of these, the runs added for the analysis of the shells (methods run: r²SCAN+rVV10) used 19 vCPU-minutes.", "Of these, the runs added for the analysis of the band edges (methods run: r²SCAN+rVV10) used 17 vCPU-minutes.", "A calculation may also rest on runs that weren't added for it."]}}